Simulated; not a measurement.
{"formula": "Ag2Co2F7", "space_group": "I4_1/amd", "property": "electric field gradients and quadrupole couplings", "method": {"name": "r²SCAN+U (U = 2.3 eV on Co)", "program": "dft", "known_error": "In our tests on 74 crystals, none a known magnet or with a U, 83 quadrupole couplings lay typically 10% from the measured ones, but small ones can be far off, and in four salts with nearly degenerate d orbitals Fe's Mössbauer splittings were mostly 1.6 to 3 times too large."}, "notes": ["The gradients are for atoms at rest. Vzz is the tensor's principal value of largest size. A coupling is the size of eQVzz/h, for the isotope's tabulated quadrupole moment Q (Stone, IAEA, INDC(NDS)-0833, 2021). A site's number counts its element's sites in the structure's order.", "The gradients are those of the magnetic state, whose order, uneven filling of the orbitals or slight distortion can give a site a gradient or an asymmetry that the structure's symmetry forbids. Where it makes a site's atoms differ, the largest is given. An NQR line leaves out the hyperfine field of that order, which would split it.", "The remaining notes are on the crystal's structure and ground state.", "r²SCAN+U can choose the wrong magnetic order, or give one to a crystal that really has none.", "With a U, an order of the d orbitals can distort a crystal far more than it really does."], "caution": "Some of these results are doubtful; see the notes after them.", "structure": {"origin_choice": 2, "cell": {"a": 7.412, "c": 10.355}, "sites": [["Ag", "8c", 0, 0, 0], ["Co", "8d", 0, 0, 0.5], ["F", "4a", 0, 0.75, 0.125], ["F", "8e", 0, 0.25, 0.1795], ["F", "16g", 0.3009, 0.5509, 0.875]], "relaxed_in": "r²SCAN+U (U = 2.3 eV on Co)", "starting_structure": "a guess, made by putting other elements into another crystal's structure, and relaxing or resizing it with learned potentials"}, "values": {"sites": {"Ag": {"Vzz_1e21_V_per_m2": -2.33, "asymmetry": 0.66}, "Co": {"Vzz_1e21_V_per_m2": 10.6, "asymmetry": 0.54, "Vzz_axis": "at 41° to its shortest bond (to F)", "isotope": "59Co", "quadrupole_coupling_size_MHz": 107, "highest_NQR_line_MHz": 22.3}, "F1": {"Vzz_1e21_V_per_m2": -2.12, "asymmetry": 0.0}, "F2": {"Vzz_1e21_V_per_m2": 5.58, "asymmetry": 0.26}, "F3": {"Vzz_1e21_V_per_m2": 5.99, "asymmetry": 0.31}}}, "ground_state": {"method": "r²SCAN+U", "program": "dft", "energy_above_hull_meV_per_atom": 0, "magnetic_order": "antiferromagnetic"}, "notes_on_the_results": {"notes": ["By Löwdin's projections, Co's d orbitals hold 7.03 electrons, and dxy + dx²−y² − (dxz + dyz)/2 − dz² is +0.40, with z along the axis of Vzz. These counts move charge from anions to cations, so they compare only between sites with like neighbours, and to about 0.03 electron. A positive imbalance makes Vzz more positive, but uneven p orbitals, which aren't counted, often outweigh it.", "At Ag, F1, F2 and F3, a coarser mesh of k-points may change the gradient by up to a quarter, or by 0.04 × 10²¹ V/m² where it is small.", "The remaining notes are on the crystal's structure and ground state.", "The crystal's relaxation began in space group Fd-3m with 22 atoms in the primitive cell, and didn't keep that symmetry.", "The electrons with a U may settle in several states, and this is the lowest that a search found in this cell.", "The ground state's Fermi level lies about 0.3 eV below a gap of about 2.2 eV, with 2 holes between them for every 22 atoms.", "The crystal comes out as a metal with its U, which suits insulators: a U favours moments, and an order of charges or orbitals that would open a gap can be missed."]}, "run_times": {"this_property": ["r²SCAN+U single point with electric field gradients, 2 runs (22 atoms, spin-polarised): 1.9 min (7×7×7 k-mesh) and 2.9 min (9×9×9 k-mesh) on 16 vCPUs (AMD EPYC).", "r²SCAN+U single point (22 atoms, 7×7×7 k-mesh, spin-polarised): 1.8 min on 16 vCPUs (AMD EPYC).", "Together these used 1.8 vCPU-hours."]}}